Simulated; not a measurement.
{"formula": "Cs2GeCl6", "space_group": "Fm-3m", "property": "point defect", "of": {"defect": "Sr on Cs's site"}, "method": {"name": "HSE06 supercell at one k-point, with the atoms held where r²SCAN+rVV10 left them after a search in PBEsol, and corrected for its size", "program": "VASP 6.6.1, with our DFT code for the band gap and the permittivities, and pydefect 0.10.1 for the correction"}, "notes": ["Charges from +1 to −1 were calculated, in a supercell of 54 atoms whose images lie 12.4 Å apart. There, at one mean-value k-point, away from Γ, VASP relaxed eleven defect structures with PBEsol, and then, with r²SCAN+rVV10, the best at each charge that the defect held. A relaxation stops, often at its first step in the second functional, once it is predicted to gain under 4 meV more in the first or 8 meV in the second, and that gain is counted. One that runs out of steps may have up to 50 meV left. The size correction (after Kumagai and Oba) uses a static permittivity of 5.0.", "Only the nearest neighbours are listed, so longer bonds may be left out.", "The remaining notes are on the crystal's structure and ground state.", "The gap of a halide in r²SCAN+rVV10 is typically 25 to 35% too narrow, by our tests."], "caution": "Some of these results are doubtful; see the notes after them.", "structure": {"cell": {"a": 10.147}, "sites": [["Cs", "8c", 0.25, 0.25, 0.25], ["Ge", "4a", 0, 0, 0], ["Cl", "24e", 0.2281, 0, 0]], "relaxed_in": "r²SCAN+rVV10", "starting_structure": "a measured one from the Crystallography Open Database"}, "values": {"host_band_gap_eV": 3.46, "stable_charges": null, "transition_levels": [{"charges": "+1/0", "above_valence_band_eV": null, "below_conduction_band_eV": null}, {"charges": "0/-1", "above_valence_band_eV": null, "below_conduction_band_eV": null}]}, "ground_state": {"method": "r²SCAN+rVV10", "program": "our DFT code", "energy_above_hull_meV_per_atom": 0, "magnetic_order": "none"}, "notes_on_the_results": {"notes": ["VASP then ran HSE06 on three of the defect's structures and on the perfect cell, with the atoms held. Those are the states that were stable in r²SCAN or might become so, and the hybrid hasn't tested any other charge. The valence-band top is the perfect cell's highest level, moved by r²SCAN's step from its k-point to the true top, and the gap of 3.5 eV is HSE06's by our DFT code.", "As the Fermi level rises through the gap, the defect's charge seems to go from +1 to 0, then −1. (+1/0) isn't settled: at a charge of 0, the study in r²SCAN, with self-interaction taken out, traps its electron, and the hybrid binds it less than that study does, and by under 0.6 eV if at all, on a structure from that study. Whatever that state's energy, the charges +1 and −1 cross 3.01 eV above the valence-band top and 0.46 eV below the conduction-band bottom, so the donor level is at least that deep. (0/−1) isn't settled: at a charge of 0, the study in r²SCAN, with self-interaction taken out, traps its electron, and the hybrid binds it less than that study does, and by under 0.6 eV if at all, on a structure from that study. The charge of −1 may not be stable at all, since the state at a charge of 0 may lie lower.", "Counting from the valence-band top, the study from r²SCAN+rVV10's energies, in the same gap, has (+1/0) at 2.15 eV. That study's energy at a charge of 0 isn't plain r²SCAN's, whose self-interaction tends to spread a carrier. The trapped electron's energy is taken from its orbital, as calculated in the same structure without that carrier. Not all of that study's levels are settled.", "At a charge of +1, it has 12 Cl at 3.33 to 3.41 Å, where Cs had 12 Cl at 3.59 Å. At a charge of −1, it has 8 Cl at 2.89 to 3.72 Å, where Cs had 12 Cl at 3.59 Å (of which 4 Cl are now 3.88 to 4.29 Å away), and lies 0.7 Å off the site.", "With self-interaction taken out, the study in r²SCAN traps an electron 1.31 eV from the conduction-band bottom, at a charge of 0. Methods can differ by half an eV or more on such a carrier, even on one structure.", "These further numbers aren't settled. A state at a charge of 0 isn't counted, since a carrier is bound less than in r²SCAN with its self-interaction taken out. If it is counted, then by HSE06's own states, at +1, 0 and −1, (+1/0) lies 0.49 eV below the conduction-band bottom, and (0/−1) lies 0.42 eV below the conduction-band bottom.", "No starting structure put a second electron into the first one's distortion, so a state with two may lie lower than any here, which would deepen its level or add one.", "HSE06 often makes so wide a gap too narrow, by a few tenths of an eV or, in the widest, by over 2 eV, so levels may lie further from one edge or both than is given, and one just inside the true gap may be missed."], "on_the_method": {"known_error": "Twenty donors' levels were 0.13 eV from measured ones on average, but the eight deeper than 0.1 eV were 0.3 off and the worst 1.2."}}, "run_times": {"this_property": ["Our DFT code, r²SCAN single point, 2 runs (9 atoms): 6 s (4×4×4 k-mesh) and 7 s (6×6×6 k-mesh) on 4 vCPUs (AMD EPYC).", "Our DFT code, r²SCAN single point with band energies, 2 runs (9 atoms, 4×4×4 k-mesh): 6 s (bands at 20 k-points) and 6 s (bands at 2 k-points) on 4 vCPUs (AMD EPYC).", "Our DFT code, HSE06 single point (9 atoms, 4×4×4 k-mesh): 11 s on 16 vCPUs (AMD EPYC).", "Our DFT code, r²SCAN single point with band energies (9 atoms, 4×4×4 k-mesh, bands at 4 k-points): 7 s on 4 vCPUs (Intel Xeon).", "Our DFT code, r²SCAN DFPT Γ-point phonons, permittivity and Born charges with their ground state (9 atoms, 4×4×4 k-mesh, further k-points of its own for the field's response): 11 s on 16 vCPUs (AMD EPYC).", "pydefect, finite-size charge corrections, 17 runs: 2 to 4 s each on 4 vCPUs (AMD EPYC), summing to 41 s.", "Its runs, timed or not, include those on the perfect crystal, and the semilocal search for the defect's structures."]}}